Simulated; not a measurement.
{"formula": "Zr3Tc2Cu", "space_group": "P4/mmm", "property": "Bader charges", "method": {"name": "r²SCAN, with Bader's analysis of the density", "program": "our DFT code", "known_error": "In our tests on over 100 crystals, our DFT code's and VASP's mean charges of an element differed by 0.01 e in the median, and by about 0.3 e at most, in perchlorates, where our DFT code's match a calculation with all the electrons."}, "notes": ["A Bader charge is not an oxidation state: in a salt it's usually smaller, and in an alloy it also counts how the atoms share the space.", "Our own script averages the atoms' charges, and gives any maximum of the density on a bond between two like atoms of a non-metal or metalloid to those atoms.", "Electrons between the atoms, as in an electride, count as an atom's unless the density has a maximum there."], "values": {"mean_charges_e": {"Zr": 1.35, "Tc": -1.46, "Cu": -1.14}, "mean_basin_volumes_Å3": {"Zr": 14.2, "Tc": 22.1, "Cu": 18.9}}, "structure": {"cell": {"a": 3.304, "c": 9.678}, "sites": [["Zr", "1a", 0, 0, 0], ["Zr", "2g", 0, 0, 0.3294], ["Tc", "2h", 0.5, 0.5, 0.173], ["Cu", "1d", 0.5, 0.5, 0.5]], "relaxed_in": "r²SCAN", "starting_structure": "a calculated one from the Open Quantum Materials Database"}, "ground_state": {"method": "r²SCAN", "program": "our DFT code", "energy_above_hull_meV_per_atom": 0, "magnetic_order": "none"}, "run_times": {"this_property": ["Our DFT code, r²SCAN single point with Bader charges (6 atoms, 864 k-points): 31 s on 4 vCPUs (Intel Xeon)."]}}